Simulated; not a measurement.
{"formula": "ScZrNiRu", "space_group": "F-43m", "property": "optical response and colour of a metal", "method": {"name": "r²SCAN", "program": "dft", "known_error": "In our tests on 21 metals, its reflectance near 633 nm missed the measured one by 4 percentage points in the median, but by 19 to 28 in copper, TiN and AuAl₂, and in an earlier test by 38 in VN."}, "notes": ["The spectrum is that of independent particles, without local fields or spin–orbit coupling. The free electrons' damping isn't calculated, but taken as 0.1 eV. The transitions between bands are smeared by 0.1 eV, and their lifetimes, which would smooth peaks and dips, are left out.", "A reflectance is a flat surface's at normal incidence, and the colour is that of its mirror reflection in daylight. They and ε are means over polarisations. The film is free-standing and has that mean ε, and the sunlight is AM1.5G. The sphere is far smaller than the wavelength, and a value for a range is a mean over photon energy. The dip is the lowest clear local minimum from 390 to 750 nm, and its place is only rough.", "These are the figures of the magnetic order that is given, and can change much with that order. The plasma energy and colour can be far off if the moments are false. Its magnetic order, with its orbitals, has less symmetry than the structure, and so adds to any difference between polarisations. Domains, or warmth, would average that part out.", "The lowest plasmon is taken as the first energy at which ε₁ rises through zero with an ε₂ under 2, or under 5 if that zero is sharp. The strongest peak of energy loss can lie far higher. Over 8 eV ε₁ often grazes zero, so the plasmon can be many eV wide, and another zero could have counted. Its energy hasn't been tested against measurement."], "caution": "The crystal's structure or ground state is in some doubt; see the notes after the results.", "structure": {"cell": {"a": 6.41}, "sites": [["Sc", "4a", 0, 0, 0], ["Zr", "4b", 0.5, 0.5, 0.5], ["Ni", "4c", 0.25, 0.25, 0.25], ["Ru", "4d", 0.75, 0.75, 0.75]], "relaxed_in": "r²SCAN", "starting_structure": "a calculated one from the Alexandria database"}, "values": {"unscreened_plasma_energy_of_free_electrons_eV": 4.11, "least_unscreened_plasma_energy_over_polarisations_eV": 3.95, "lowest_plasmon_eV": 13.21, "interband_onset_eV": null, "reflectance_percent": {"450 nm": 42, "550 nm": 46, "633 nm": 47, "650 nm": 47}, "permittivity_at_633_nm": {"ε1": 2.1, "ε2": 15}, "dip_in_reflectance": {"wavelength_nm": 480, "reflectance_percent": 41}, "interband_ε2": {"0.5 eV": 74, "0.75 eV": 47, "1 eV": 38, "1.25 eV": 24, "1.5 eV": 17, "2 eV": 15, "3 eV": 15, "5 eV": 10}, "colour_CIELAB": {"L*": 73, "a*": 1, "b*": 3, "C*": 3}, "sunlight_absorbed_by_an_opaque_piece_percent": 44, "daylight_through_a_10_nm_film_percent": 30, "absorption_of_a_small_sphere_in_water_um2_per_um3": {"400 to 700 nm": 14, "700 to 1350 nm": 6.6}, "mean_interband_ε2_from_800_to_2500_nm": 37}, "ground_state": {"method": "r²SCAN", "program": "dft", "energy_above_hull_meV_per_atom": 52, "magnetic_order": "antiferromagnetic"}, "notes_on_the_results": {"notes": ["The free electrons' plasma energy is 4.11 eV (4.2 at 36° from c, 4.2 at 41° from a and 3.9 at 55° from b). The mean ε₁ first rises through zero at 1.75 eV, but with an ε₂ of 15 that is too damped to count as a plasmon. The lowest zero that is sharp, or has little loss, is the plasmon at 13.21 eV.", "Up to 8 eV, the mean ε₂ of the transitions between bands has a local peak of 20 at 3.4 eV. It is already over 1 at 0.3 eV, the lowest energy that is looked at, so no onset is given. A clear window, in which it stays under 1 just above the plasmon, is looked for only where the plasmon lies under 5 eV.", "The absorption of a small sphere of it in water has no strong, clear peak between 0.5 and 5 eV, but rises to 51 μm² per μm³ by 5 eV. The sphere's plasmon needs ε₁ near −3.5 and a small ε₂.", "The remaining notes are on the crystal's structure and ground state.", "Only some starts reach its moments, and DFT often gives such a metal moments that the real one lacks, so this one's may not be real."]}, "run_times": {"this_property": ["r²SCAN single point with independent-particle optics (8 atoms, 1,728 k-points, 138 bands, k·p interpolation between the k-points, spin-polarised): 2.3 min on 16 vCPUs (AMD EPYC)."]}}